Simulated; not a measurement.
{"formula": "Rb3Er(PO4)2", "space_group": "P-3m1", "property": "infrared spectrum", "method": {"name": "r²SCAN, from the harmonic vibrations at Γ and the Born charges", "program": "our DFT code", "known_error": "In our tests of r²SCAN on 200 measured infrared and Raman lines of 41 crystals, half of the frequencies were within 1.6% and nine in ten within 7%, soft ones worst, but no intensity was compared with a measurement; none of those tests used our PAW files with 4f in the core."}, "notes": ["By symmetry, the optical modes are 5A1g + 6Eg, seen in Raman spectra alone; 6A2u + 7Eu, seen in infrared spectra alone; and A1u + A2g, seen in neither.", "Only a few kinds of bond are examined in naming a mode's motion, so it may also stretch others.", "The lines are at their harmonic, transverse frequencies, and a negative one is imaginary. Stability away from Γ wasn't calculated. Intensities are areas, averaged over directions and for a mole of the formula as it's written. A relative one has the largest as 100, and is null where symmetry forbids the line. Brackets give the direction of the field that is absorbed. Only the main shares of the kinetic energy are given.", "The remaining notes are on the crystal's structure and ground state.", "Er is calculated as trivalent, with its 4f electrons held in the core, so their moment and levels are left out. Its PAW file is pslibrary's, regenerated with an added f projector that was set by agreement with VASP.", "The gap in r²SCAN is usually too narrow, but the 4f levels that are left out, above all Pr's and Tb's, can really lie inside a wide gap, and make the real one narrower still."], "caution": "Some of these results are doubtful; see the notes after them.", "values": {"infrared_active_lines": 13, "strongest_line_cm-1": 970, "its_intensity_km_per_mol": 5019, "total_intensity_km_per_mol": 9188, "highest_polar_longitudinal_frequency_cm-1": 1165, "lines": [{"frequency_cm-1": -16, "symmetry": "Eg", "relative_intensity": null, "raman_active": true, "kinetic_energy": "O 71%, Rb 26%", "motion": "turns PO₄ groups"}, {"frequency_cm-1": 40, "symmetry": "Eu (⊥ c)", "relative_intensity": 1, "raman_active": false, "kinetic_energy": "Rb 84%"}, {"frequency_cm-1": 71, "symmetry": "A2u (∥ c)", "relative_intensity": 0, "raman_active": false, "kinetic_energy": "Rb 92%"}, {"frequency_cm-1": 84, "symmetry": "A1g", "relative_intensity": null, "raman_active": true, "kinetic_energy": "Rb 99%"}, {"frequency_cm-1": 96, "symmetry": "A2u (∥ c)", "relative_intensity": 2, "raman_active": false, "kinetic_energy": "Rb 64%, Er 17%"}, {"frequency_cm-1": 107, "symmetry": "Eu (⊥ c)", "relative_intensity": 1, "raman_active": false, "kinetic_energy": "O 79%, Rb 19%", "motion": "turns PO₄ groups"}, {"frequency_cm-1": 122, "symmetry": "Eg", "relative_intensity": null, "raman_active": true, "kinetic_energy": "Rb 67%, O 33%"}, {"frequency_cm-1": 134, "symmetry": "Eu (⊥ c)", "relative_intensity": 0, "raman_active": false, "kinetic_energy": "Rb 51%, Er 27%, O 21%"}, {"frequency_cm-1": 163, "symmetry": "A2g", "relative_intensity": null, "raman_active": false, "kinetic_energy": "O 100%", "motion": "turns PO₄ groups"}, {"frequency_cm-1": 188, "symmetry": "Eg", "relative_intensity": null, "raman_active": true, "kinetic_energy": "O 70%, P 22%", "motion": "shifts PO₄ groups"}, {"frequency_cm-1": 197, "symmetry": "Eu (⊥ c)", "relative_intensity": 22, "raman_active": false, "kinetic_energy": "O 50%, Er 36%"}, {"frequency_cm-1": 203, "symmetry": "A1u", "relative_intensity": null, "raman_active": false, "kinetic_energy": "O 100%", "motion": "turns PO₄ groups"}, {"frequency_cm-1": 218, "symmetry": "A2u (∥ c)", "relative_intensity": 6, "raman_active": false, "kinetic_energy": "Er 55%, O 31%"}, {"frequency_cm-1": 220, "symmetry": "A1g", "relative_intensity": null, "raman_active": true, "kinetic_energy": "O 64%, P 36%", "motion": "shifts PO₄ groups"}, {"frequency_cm-1": 386, "symmetry": "Eu (⊥ c)", "relative_intensity": 2, "raman_active": false, "kinetic_energy": "O 100%", "motion": "bends PO₄ groups"}, {"frequency_cm-1": 411, "symmetry": "Eg", "relative_intensity": null, "raman_active": true, "kinetic_energy": "O 100%", "motion": "bends PO₄ groups"}, {"frequency_cm-1": 532, "symmetry": "A2u (∥ c)", "relative_intensity": 4, "raman_active": false, "kinetic_energy": "O 72%, P 28%", "motion": "bends PO₄ groups"}, {"frequency_cm-1": 550, "symmetry": "A1g", "relative_intensity": null, "raman_active": true, "kinetic_energy": "O 78%, P 21%", "motion": "bends PO₄ groups"}, {"frequency_cm-1": 576, "symmetry": "Eu (⊥ c)", "relative_intensity": 5, "raman_active": false, "kinetic_energy": "O 65%, P 34%", "motion": "bends PO₄ groups"}, {"frequency_cm-1": 579, "symmetry": "Eg", "relative_intensity": null, "raman_active": true, "kinetic_energy": "O 66%, P 34%", "motion": "bends PO₄ groups"}, {"frequency_cm-1": 970, "symmetry": "A2u (∥ c)", "relative_intensity": 7, "raman_active": false, "kinetic_energy": "O 97%", "motion": "stretches P–O symmetrically"}, {"frequency_cm-1": 970, "symmetry": "Eu (⊥ c)", "relative_intensity": 100, "raman_active": false, "kinetic_energy": "O 58%, P 42%", "motion": "stretches P–O antisymmetrically"}, {"frequency_cm-1": 974, "symmetry": "Eg", "relative_intensity": null, "raman_active": true, "kinetic_energy": "O 61%, P 39%", "motion": "stretches P–O antisymmetrically"}, {"frequency_cm-1": 995, "symmetry": "A1g", "relative_intensity": null, "raman_active": true, "kinetic_energy": "O 100%", "motion": "stretches P–O symmetrically"}, {"frequency_cm-1": 1095, "symmetry": "A2u (∥ c)", "relative_intensity": 32, "raman_active": false, "kinetic_energy": "O 60%, P 40%", "motion": "stretches P–O antisymmetrically"}, {"frequency_cm-1": 1148, "symmetry": "A1g", "relative_intensity": null, "raman_active": true, "kinetic_energy": "O 57%, P 43%", "motion": "stretches P–O antisymmetrically"}]}, "structure": {"cell": {"a": 5.669, "c": 8.073}, "sites": [["Rb", "1a", 0, 0, 0], ["Rb", "2d", "1/3", "2/3", 0.2485], ["Er", "1b", 0, 0, 0.5], ["P", "2d", "1/3", "2/3", 0.7241], ["O", "2d", "1/3", "2/3", 0.9116], ["O", "6i", 0.1848, 0.8152, 0.6577]], "relaxed_in": "r²SCAN", "starting_structure": "a calculated one from the Open Quantum Materials Database"}, "ground_state": {"method": "r²SCAN", "program": "our DFT code", "energy_above_hull_meV_per_atom": 0, "magnetic_order_without_4f_moments": "none"}, "notes_on_the_results": {"notes": ["The Born charges, as means over directions and each element's atoms, are 1.25 for Rb, 4.11 for Er, 3.59 for P and −1.88 for O. A line's dipole needn't follow from the mean Born charges, since their principal values run from −3.30 to −1.21 for O.", "The lowest vibration at Γ, at 16i cm⁻¹, is too near zero to tell whether the crystal would distort."]}, "run_times": {"this_property": ["Our DFT code, r²SCAN DFPT Γ-point phonons, permittivity and Born charges with their ground state (14 atoms, 48 k-points): 2.9 min on 16 vCPUs (Intel Xeon)."]}}